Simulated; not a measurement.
{"formula": "In4SbS8", "space_group": "Cm", "property": "magnetic ground state among collinear orders", "method": {"name": "r²SCAN+rVV10", "program": "dft", "known_error": "On metals with no moment on V to Ni or in an f shell in our tests, it told rightly whether a magnet has a net moment or is an antiferromagnet in 4 of 7, gave moments to 7 of 18 that have no magnetic order, and made weak magnets' moments several times too large. Its competing phases and elements may have used one too. Put on one zero, their energies agreed within 0.13 meV per atom in nine of ten, but about one magnetic run in fifty ended in another state."}, "notes": ["The moments are spins alone, and a site's is that within a sphere whose radius is about 0.4 of its atom's shortest bond.", "A label such as S2 counts that element's sites, in the structure's order.", "The values with spin–orbit coupling rest on a further run, with no atom moved and the spins started along c. All the others leave it out.", "The polarisation is averaged over about 0.1 eV."], "caution": "Some of these results are doubtful; see the notes after them.", "structure": {"cell": {"a": 17.961, "b": 3.887, "c": 13.76, "beta": 137.19}, "sites": [["In", "2a", 0, 0, 0], ["In", "2a", 0.0281, 0, 0.4956], ["In", "2a", 0.4433, 0, 0.1908], ["In", "2a", 0.6186, 0, 0.8568], ["Sb", "2a", 0.7855, 0, 0.5689], ["S", "2a", 0.1325, 0, 0.9907], ["S", "2a", 0.1286, 0, 0.7402], ["S", "2a", 0.1226, 0, 0.4234], ["S", "2a", 0.4016, 0, 0.6117], ["S", "2a", 0.4089, 0, 0.3425], ["S", "2a", 0.5714, 0, 0.1635], ["S", "2a", 0.8352, 0, 0.0307], ["S", "2a", 0.8077, 0, 0.7617]], "relaxed_in": "r²SCAN+rVV10", "starting_structure": "a calculated one from the Alexandria database"}, "values": {"magnetic_order": "ferromagnetic", "kind_of_order_is_decided_in_this_method": false, "net_moment_μB_per_formula_unit": 0.99, "magnetisation_T": 0.035, "site_moments_μB": {"Sb": 0.11, "S2": 0.06, "S3": 0.18, "S4": 0.21, "S5": 0.05, "S8": 0.04}, "spin_polarisation_at_fermi_level_percent": 90, "with_spin_orbit": {"sizes_of_spin_moments_μB": {"S": {"from": 0.01, "to": 0.21}}, "net_spin_moment_μB_per_formula_unit": 0.97}, "without_it_on_the_same_k_points": {"sizes_of_spin_moments_μB": {"S": {"from": 0.01, "to": 0.21}}, "net_spin_moment_μB_per_formula_unit": 0.98}, "list_of_orders": [{"order": "parallel spins", "energy_meV_per_magnetic_atom": 0}, {"order": "spins opposed in all of the S3–S4 pairs at 6.43 Å and none at 8.90 Å", "energy_meV_per_magnetic_atom": 0.0}, {"order": "spins opposed in none of the S3–S4 pairs at 6.43 Å and all at 8.90 Å", "energy_meV_per_magnetic_atom": 0.1}, {"order": "spins opposed in all of the S3–S4 pairs at 6.43 Å and all at 8.90 Å", "energy_meV_per_magnetic_atom": 0.2}]}, "ground_state": {"method": "r²SCAN+rVV10", "program": "dft", "energy_above_hull_meV_per_atom": 117}, "notes_on_the_results": {"notes": ["By their coarse meshes of k-points, the list's energies can be several meV off.", "One spin's valence bands overlap the other's conduction bands, or nearly do, so the crystal isn't a half-metal. For that and for its polarisation, the Fermi level is found with no smearing, since smearing would put it beyond both of those edges.", "The crystal's relaxation moved far from the starting structure.", "The magnetic order is undecided, since the lowest states are too close to rank with confidence. One of them has opposed spins and no net moment, and the values are for another. DFT often gives a metal weak moments that the real one lacks, so this one's may not be real.", "This is the lowest state found from ten collinear starts. The list's distances and energies, per magnetic atom, are from rougher runs with fewer k-points, on the structure relaxed from parallel spins. With the full k-points, and relaxed only where that promised a gain, the best other state lies within 0.1 meV per magnetic atom of it. The list leaves out the state without moments, which lies at +17.8. The atoms that count as magnetic here are all of the Sb and 1/4 of the S.", "The majority spin has a gap of 1.55 eV, with the Fermi level within 0.05 eV of its lower edge.", "The ground state's bands, in r²SCAN+rVV10, touch or overlap only slightly, and that functional can close a real gap."]}}